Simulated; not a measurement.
{"formula": "CuAsO4", "space_group": "C2/m", "property": "band gap", "method": {"name": "HSE06, without phonons or spin–orbit coupling, but for the values that name the coupling", "program": "dft", "known_error": "In our one test on a compound with trivalent Cu, Ag or Au, the mixed-valent AgO, HSE06's gap was a few tenths of an eV narrower than the measured one, though it often overstates other metals' gaps between d levels."}, "notes": ["If this gap lies between the filled and the empty d levels of Cu, HSE06 may overstate it, since in pyrite it sets such levels over 1 eV farther apart than GW does (Zhang and Jiang, 2021, Front. Chem. 9, 747972).", "HSE06's band edges were sought on its k-mesh, at points where the ground state's bands lie at or near their edges, and where its own levels pointed to a narrower gap. So a place that symmetry doesn't fix is usually taken from those bands, and is only rough.", "Coordinates of k are in the reciprocal axes of the conventional cell."], "caution": "The crystal's structure or ground state is in some doubt; see the notes after the results.", "structure": {"cell": {"a": 9.308, "b": 2.714, "c": 5.533, "beta": 89.29}, "sites": [["Cu", "2a", 0, 0, 0], ["As", "2d", 0, 0.5, 0.5], ["O", "4i", 0.1202, 0, 0.5816], ["O", "4i", 0.4219, 0, 0.8221]], "relaxed_in": "r²SCAN+rVV10", "starting_structure": "a calculated one from the Alexandria database"}, "values": {"band_gap_eV": 2.24, "gap_type": "indirect", "valence_top_at": "zone-boundary point k = (1, 0, 0)", "conduction_bottom_at": "near k = (0, 0.27, 0.5)", "least_direct_gap_eV": 2.49, "least_direct_gap_at": "near k = (0, 0.27, 0.5)", "band_gap_with_spin_orbit_eV": 2.24}, "ground_state": {"method": "r²SCAN+rVV10", "program": "dft", "energy_above_hull_meV_per_atom": 129, "band_gap_eV": 0.82, "magnetic_order": "none"}, "notes_on_the_results": {"notes": ["Spin–orbit coupling doesn't change the gap in r²SCAN on this structure, and so is taken not to change HSE06's.", "In hindsight, the test on AgO probably shows no error of HSE06's.", "The remaining notes are on the crystal's structure and ground state.", "Another structure of this formula, one built by analogy with a form of AuAsO₄, in space group C2/c, lies 50 meV per atom below the crystal."]}, "run_times": {"this_property": ["HSE06 single point with band energies (6 atoms, 240 k-points, bands at 9 k-points): 15 s on 16 vCPUs (AMD EPYC).", "r²SCAN single point, 2 runs (6 atoms): 6 s (144 k-points) and 10 s (540 k-points) on 4 vCPUs (AMD EPYC).", "r²SCAN single point with band energies (6 atoms, 384 k-points, bands at 452 k-points): 4 s on 16 vCPUs (AMD EPYC).", "r²SCAN single point with band energies, 2 runs (6 atoms, 384 k-points, bands at 14 k-points): 7 to 8 s each on 4 vCPUs (AMD EPYC).", "r²SCAN+SOC single point with band energies (6 atoms, 240 k-points, with a search for the band edges over many further k-points): 11 s on 16 vCPUs (AMD EPYC).", "Together these used 10 vCPU-minutes.", "Of these, the runs added for a study of the band edges with spin–orbit coupling (methods run: r²SCAN, r²SCAN+SOC) used 6.1 vCPU-minutes.", "A calculation may also rest on runs that weren't added for it."]}}